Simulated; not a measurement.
{"formula": "Al2SiO5", "space_group": "P-1", "property": "surface energy and band edges", "of": {"face": "(0 0 1)", "termination": "2 O, with Al at 0.48 Å and O at 0.61 Å beneath it as cut"}, "method": {"name": "r²SCAN on a slab, with HSE06 for the band edges that are marked so", "program": "dft", "known_error": "In our tests on ten faces, ionisation energies were on average 0.4 eV off in HSE06 and 0.8 in r²SCAN, and up to 1.1 and 1.7 too low (MgO), and seven faces' affinities 0.3 and 0.4 eV off on average, and up to 0.9 and 1.2; the surface energy is untested."}, "notes": ["The band edges are the crystal's own, and leave out the face's states in the gap.", "The cut breaks 15.4 Al–O (1.88 to 1.97 Å) bonds per nm², for the two new faces together.", "The slab is bare and stoichiometric. A learned potential (PET-OMat) chose its cut and starting positions, from which r²SCAN relaxed it, with its middle held. A reconstruction may have been missed.", "The remaining notes are on the crystal's structure and ground state.", "The gap in r²SCAN is typically 20 to 30% too narrow, by our tests."], "caution": "Some of these results are doubtful; see the notes after them.", "structure": {"cell": {"a": 5.572, "b": 7.126, "c": 7.851, "alpha": 74, "beta": 89.97, "gamma": 78.88}, "sites": [["Al", "2i", 0.042, 0.3246, 0.296], ["Al", "2i", 0.1405, 0.9004, 0.3864], ["Al", "2i", 0.3357, 0.1115, 0.083], ["Al", "2i", 0.4504, 0.7028, 0.6988], ["Si", "2i", 0.2065, 0.7037, 0.065], ["Si", "2i", 0.3106, 0.2912, 0.6684], ["O", "2i", 0.0344, 0.2911, 0.0533], ["O", "2i", 0.0711, 0.2823, 0.5547], ["O", "2i", 0.1392, 0.8785, 0.6307], ["O", "2i", 0.1669, 0.8914, 0.1524], ["O", "2i", 0.2558, 0.4983, 0.2309], ["O", "2i", 0.2555, 0.501, 0.7249], ["O", "2i", 0.3192, 0.1224, 0.3151], ["O", "2i", 0.3711, 0.1094, 0.8532], ["O", "2i", 0.4353, 0.7167, 0.9354], ["O", "2i", 0.4549, 0.7249, 0.4546]], "relaxed_in": "r²SCAN", "starting_structure": "a measured one from the Crystallography Open Database", "slab": {"atoms": 96, "thickness_A": 22.6, "surface_cell": {"a": 5.57, "b": 7.13, "gamma": 78.9}}}, "values": {"surface_energy_J_per_m2": 1.22, "ionisation_energy_eV": 8.12, "electron_affinity_eV": 1.49, "ionisation_energy_hse06_eV": 8.95, "electron_affinity_hse06_eV": 1.25, "gap_at_face_eV": 5.27, "filled_surface_states_above_valence_top_eV": 0.66, "empty_surface_states_below_conduction_bottom_eV": 0.7, "tensile_surface_stress_averaged_over_directions_N_per_m": 2.4, "outer_atoms_move_out_from_slab_middle_A": {"O": 0.0}}, "ground_state": {"method": "r²SCAN", "program": "dft", "energy_above_hull_meV_per_atom": 0, "magnetic_order": "none"}, "notes_on_the_results": {"notes": ["The gap is wider than any in our tests, so the band edges may be off by more than in those."]}, "run_times": {"this_property": ["The learned potential PET-OMat, first guess at the structure, which DFT may not use (32 atoms): 16 s on 4 vCPUs (AMD EPYC).", "The learned potential PET-OMat, screening and relaxations of candidate slabs, 3 runs (at most 128 atoms): from 2.3 min (1 face) to 18 min (14 faces) on 16 vCPUs, summing to 25 min.", "r²SCAN relaxation in a fixed cell, 6 runs (9 k-points, cell with vacuum): from 46 s (64 atoms, 5 steps) to 8.7 min (96 atoms, 7 steps) on 16 vCPUs, summing to 16 min.", "r²SCAN single point, 12 runs: from 4 s (32 atoms, 48 k-points) to 58 s (96 atoms, 12 k-points, cell with vacuum) on 16 vCPUs, summing to 3.8 min.", "r²SCAN single point with band energies, 4 runs: from 4 s (32 atoms, 36 k-points, bands at 1 k-point) to 1.7 min (96 atoms, 12 k-points, bands at 29 k-points, cell with vacuum) on 16 vCPUs (AMD EPYC), summing to 4.3 min.", "r²SCAN single point with band energies (32 atoms, 24 k-points, bands at 1 k-point): 12 s on 4 vCPUs (AMD EPYC).", "HSE06 single point with band energies (32 atoms, 24 k-points, bands at 1 k-point): 61 s on 16 vCPUs (AMD EPYC).", "HSE06 single point, 3 runs (64 atoms, cell with vacuum): from 4.0 min (6 k-points) to 11 min (4 k-points) on 16 vCPUs, summing to 19 min.", "Together these used 19 vCPU-hours.", "These runs were for 3 cuts of its faces together."]}}